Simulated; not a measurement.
{"step": "CH2C(C)NH2* → CHC(C)NH2* + H*", "face": "Co(0001)", "about": "Part of a network of reactions for the thermal atomic layer deposition of Co on itself. The slab was cut from the crystal at rev-vdW-DF2's lattice (a = 2.478, c = 4.003 Å), and is 6.0 Å thick, with its lowest 50% of atoms held. It's a magnet in rev-vdW-DF2, with up to 1.7 μB on an atom, and the learned potentials that proposed its structures take no spin. In rev-vdW-DF2's tests of this slab with Cl, CO and an adatom, a finer k-mesh than the energies' moved an energy of adsorption by up to 0.02 eV (1.2%), a wider cell (where the site was the same) by 0.01 eV (0.7%), and more held layers by 0.02 eV (0.9%), where the percentages are of those energies' mean size. r²SCAN+rVV10 makes the clean slab a stronger magnet than rev-vdW-DF2 does (1.80 μB an atom against 1.67), and can stand apart on it: counted from CH₄ and H₂, it puts a C atom 0.67 eV higher, against at most 0.13 on the pure metals without spin.", "method": "Plane-wave PAW DFT in our DFT code. rev-vdW-DF2 made the structures and vibrations, from starts that learned potentials proposed, and r²SCAN+rVV10, optB88-vdW and RPBE are single points on those structures. optB88-vdW is close kin to rev-vdW-DF2, so their agreement shows little, and RPBE has no dispersion, so it binds large fragments too weakly. A star marks what is adsorbed. Each fragment is alone in its cell on a clean face, where a film that grows is crowded and rough. Energies are electronic, with no zero-point energy unless they say so. The slab is Co64, with its lowest 32 atoms held, in a cell of 0.85 nm² by 22.5 Å, with a dipole correction. Its k-mesh is 2×2 shifted for structures and 3×3 shifted for energies, which are extrapolated from a Gaussian smearing of 0.2 eV. Each energy had a search for lower electronic states. rev-vdW-DF2's also tested for a magnet, and the other methods have spin only where it found one. Wavenumbers are with the slab held still, so by the reduced mass the stretch of a bond to one of its atoms is too low, by up to about half where that atom is much the lighter. Reactants and products are each at their lowest found, and apart, from runs that aren't among those timed here. Atoms count as bonded within 1.22 times the sum of their covalent radii plus 0.1 Å, and hollows of different stacking aren't told apart.", "search": "The learned potential PET-MAD began 18 scans and 40 guesses with the bonds half made, and refined the lowest, which it also tried at 24 other places. Another learned potential climbed from 32 copies of the lowest tops. DFT tried 3 of the lowest paths, and a lower one may exist. Moves between sites and conformers are taken to be faster than the step. One calculator jumped between all these structures, which is the likely cause of any warning on its trajectory's energy.", "known_errors": ["Against 15 barriers of small molecules on Ru, Rh, Ir and NiAl, derived from measurements (three are those of functionals that match molecular beams, one of them RPBE), the mean absolute error was 0.41 eV (46% of the mean size) in rev-vdW-DF2, 0.50 (55%) in r²SCAN+rVV10, 0.35 (39%) in optB88-vdW and 0.16 (18%) in RPBE. On average rev-vdW-DF2 put the 7 from the gas 0.56 eV (77%) too low, the 5 splittings on the surface 0.29 eV (31%) too low and the 3 recombinations 0.28 eV (22%) too high. In rev-vdW-DF2, 29 differences between them of over 0.2 eV (0.87 on average) were 58% off, and 86% had the right sign. So rev-vdW-DF2 missed our pass mark (0.2 eV and 25%, with differences under 50% off and 85% right in sign). RPBE met it. Trends between faces are barely tested. No measured case had a halogen, a precursor or a large ligand, or was on Mo or a silicide.", "A random 162 steps were searched again on PET-MAD alone, about three times as hard and from another seed. In rev-vdW-DF2 its top was over 0.1 eV lower (about 14% of a typical barrier) in 24, and that much higher in 11. Only 10 of the lower ones were converged saddles that lead to the products, and those were at most 0.5 eV lower.", "As a test of the program alone, VASP made r²SCAN+rVV10 single points on the same structures for 1099 steps of smaller fragments without spin. Its barriers differed from our DFT code's by a mean 0.004 eV (0.6% of their mean size), and by at most 0.03."], "outcome": "The top is a saddle that was converged on DFT's forces, with a negative curvature along its mode. DFT relaxations from its two sides gave the structures before and after it. Those could stop at 0.05 eV/Å, so either may be a shelf and no true minimum.", "top_above_the_reactants_eV": {"rev-vdW-DF2": 0.48, "r²SCAN+rVV10": 0.7, "optB88-vdW": 0.54, "RPBE": 0.58, "range": "0.22 eV, 38% of their mean size (0.22 eV without RPBE)"}, "reaction_energy_eV": {"rev-vdW-DF2": -0.1, "r²SCAN+rVV10": 0.04, "optB88-vdW": -0.06, "RPBE": -0.03, "range": "0.14 eV, of values near zero (0.14 eV without RPBE)", "signs": "differ"}, "rates": {"about": "By transition-state theory, at kT/h over the highest in free energy of the top and the two sides, with no tunnelling, diffusion or count of equivalent paths. Where two fragments meet, a constant is per site, and is to be multiplied by both coverages. The adsorbate's atoms vibrate harmonically on a rigid slab, with imaginary modes and those under 50 cm⁻¹ raised to that, which understates the entropy of what is loosely bound.", "°C": [200, 300, 400], "forward": {"rev-vdW-DF2_zero_point_change_to_the_top_eV": -0.14, "rev-vdW-DF2_prefactor_over_the_top_at_300_°C_per_s": "9.2e+12", "log10_rate_constant_per_s": {"rev-vdW-DF2": [9.3, 10.0, 10.5], "r²SCAN+rVV10": [7.0, 8.1, 8.9], "optB88-vdW": [8.7, 9.5, 10.1], "RPBE": [8.2, 9.1, 9.8], "range": [2.3, 1.9, 1.6], "range_without_RPBE": [2.3, 1.9, 1.6]}}, "backward": {"rev-vdW-DF2_zero_point_change_to_the_top_eV": -0.02, "rev-vdW-DF2_prefactor_over_the_top_at_300_°C_per_s": "1.0e+13", "log10_rate_constant_per_s": {"rev-vdW-DF2": [7.0, 8.1, 8.9], "r²SCAN+rVV10": [6.2, 7.4, 8.3], "optB88-vdW": [6.8, 7.9, 8.7], "RPBE": [6.7, 7.9, 8.7], "range": [0.8, 0.7, 0.6], "range_without_RPBE": [0.8, 0.7, 0.6]}}}, "in_rev-vdW-DF2": {"apart": {"CH2C(C)NH2*": "C to 3 Co; C to 1 Co; C to 2 Co", "CHC(C)NH2*": "C to 3 Co (×2); C to 1 Co", "H*": "H to 3 Co"}, "along_the_path": {"before": {"eV_against_the_top_on_the_structures_mesh": -0.47, "parting_C3–H4_Å": 1.13, "bonded": "C to 3 Co; C to 1 Co; C to 2 Co"}, "top": {"eV_against_the_top_on_the_structures_mesh": 0.0, "parting_C3–H4_Å": 1.65, "bonded": "C to 3 Co (×2); C to 1 Co; H to 1 Co"}, "after": {"eV_against_the_top_on_the_structures_mesh": -0.56, "parting_C3–H4_Å": 2.85, "bonded": "C to 3 Co (×2); C to 1 Co; H to 3 Co"}}, "at_the_top": {"bonds_to_the_slab_Å": {"C1–Co(s)": [1.84, 1.86, 1.94], "C2–Co(s)": [2.14], "C3–Co(s)": [1.93, 2.09, 2.28], "H4–Co(s)": [1.52]}, "own_bonds_Å": {"C1–C2": 1.43, "C2–C3": 1.45, "C3–H5": 1.11, "C2–N6": 1.37, "N6–H7": 1.02, "N6–H8": 1.02}, "bader_charge_e": -0.78, "bader_charges_e": {"C1": -0.54, "C2": 0.41, "C3": -0.34, "H4": -0.06, "H5": 0.03, "N6": -1.07, "H7": 0.4, "H8": 0.39}, "work_function_eV": {"clean": 5.21, "with_it": 4.24}, "d_band_centre_of_the_bonded_atoms_when_clean_eV": -1.39, "moment_of_the_cell_μB": {"clean": 106.89, "with_it": 103.61}, "largest_move_of_a_slab_atom_Å": 0.11, "wavenumbers_cm-1": "825i 97 170 229 296 348 360 392 458 523 574 599 621 831 941 1046 1096 1305 1392 1583 1820 2880 3431 3541", "structure_Å": "C1 0.00 0.00 1.17; C2 0.31 1.06 2.08; C3 1.32 1.97 1.56; H4 2.80 1.23 1.56; H5 1.51 2.85 2.20; N6 -0.36 1.27 3.26; H7 -1.25 0.80 3.36; H8 -0.32 2.20 3.66; Co(s) 1.25 -0.73 0.00; Co(s) -0.05 1.56 0.03; Co(s) -1.31 -0.69 0.08; Co(s) 2.48 1.48 0.10; Co(s) 1.20 3.64 0.02"}}, "run_times": ["a search for a fragment's poses with the learned potential PET-MAD (72 atoms): 295 s on 16 vCPUs (AMD EPYC).", "a search for a step's saddles with the learned potential PET-MAD (72 atoms): 621 s on 16 vCPUs (AMD EPYC).", "rev-vdW-DF2 search for a saddle and its ends in our DFT code, with the learned potential PET-MAD choosing the steps, 2 runs (72 atoms): 722 to 1,322 s each on 16 vCPUs (AMD EPYC).", "rev-vdW-DF2 relaxation of a slab in our DFT code (64 atoms): 82 s on 16 vCPUs (Intel Xeon).", "rev-vdW-DF2 single point on a slab in our DFT code, with a search for lower electronic states, 3 runs (64 to 72 atoms): 138 to 294 s each on 16 vCPUs (AMD EPYC, Intel Xeon).", "r²SCAN+rVV10 single point on a slab in our DFT code, with a search for lower electronic states, 2 runs (64 to 72 atoms): 241 to 555 s each on 16 vCPUs (AMD EPYC, Intel Xeon).", "optB88-vdW single point on a slab in our DFT code, with a search for lower electronic states, 2 runs (64 to 72 atoms): 170 to 277 s each on 16 vCPUs (AMD EPYC, Intel Xeon).", "RPBE single point on a slab in our DFT code, with a search for lower electronic states, 2 runs (64 to 72 atoms): 124 to 140 s each on 16 vCPUs (AMD EPYC).", "searches for saddles and their ends with a learned potential, and not DFT (72 atoms): 12 s on one shared H100.", "rev-vdW-DF2 force constants of an adsorbate by finite differences in our DFT code, 2 runs (72 atoms): 587 to 1,000 s each on 16 vCPUs (AMD EPYC, Intel Xeon)."]}